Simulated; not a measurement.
{"formula": "TiTa2B2", "space_group": "P4/mbm", "property": "orbital make-up of the electronic states", "method": {"name": "r²SCAN, with Löwdin's projections of the states", "program": "our DFT code", "known_error": "In our tests on 61 crystals, our DFT code and VASP agreed within 0.05 eV on a centre and 1 point on a share nine times in ten, but another choice of orbitals often changes a share by 10 to 60% of itself, and typically moves a centre by 0.1 eV, or by 0.3 for an early metal's d and 0.7 for a metal's p."}, "notes": ["Our DFT code projects the states on free atoms' orbitals, made orthogonal by Löwdin's method, and our own script averages over energy, so counts and shares are approximate.", "A shell's centre is the mean energy of the middle 80% of its filled states, over all its element's atoms, and its marks are the means around their 10% and 90% points. Its count includes its share of the bonds, so a formally empty shell has one too.", "Energies are from the Fermi level, and states are counted down to −17 eV. A shell may have gaps between its marks, so its centre is a mean and needn't be a level. Weight in a distant band can pull a mark far out, and the centre too.", "Densities of states are of both spins, and are converged to about 5%, except beside narrow peaks and in dips. Those at the Fermi level are averaged over about 0.1 eV, so beside a steep edge they take in its tail.", "The rest of the states lies in shells that aren't named, such as most elements' outer s, or in no orbital, as between the atoms. Most metals' empty p shells aren't projected on, so their neighbours' counts and shares take in part of that weight.", "These states are calculated without spin–orbit coupling, which would split Ta 5d."], "structure": {"cell": {"a": 6.112, "c": 3.253}, "sites": [["Ti", "2a", 0, 0, 0], ["Ta", "4h", 0.1786, 0.6786, 0.5], ["B", "4g", 0.3925, 0.8925, 0]], "relaxed_in": "r²SCAN", "starting_structure": "a calculated one from the Open Quantum Materials Database"}, "values": {"filled_shells": {"Ti 3d": {"electrons_per_atom": 2.9, "centre_eV": -1.46, "lower_mark_eV": -4.5, "upper_mark_eV": -0.2}, "Ta 5d": {"electrons_per_atom": 3.9, "centre_eV": -2.46, "lower_mark_eV": -6.4, "upper_mark_eV": -0.4}, "B 2p": {"electrons_per_atom": 2.6, "centre_eV": -3.38, "lower_mark_eV": -6.8, "upper_mark_eV": -1.4}}, "states_at_the_fermi_level_per_eV_per_atom": 0.58, "mean_states_per_eV_per_atom_in_ranges_from_the_fermi_level": {"−1.5 to 0 eV": 0.64, "−0.3 to 0 eV": 0.83, "0 to 0.3 eV": 0.45, "0 to 1.5 eV": 0.28}, "shares_at_the_fermi_level_percent": {"Ta 5d": 46, "Ti 3d": 37, "B 2p": 8, "the rest": 9}, "states_at_the_fermi_level_per_eV_per_atom_of_its_element": {"Ti 3d": 1.08, "Ta 5d": 0.66, "B 2p": 0.12}}, "ground_state": {"method": "r²SCAN", "program": "our DFT code", "energy_above_hull_meV_per_atom": 2, "magnetic_order": "none"}, "notes_on_the_results": {"notes": ["Within 1.5 eV of the Fermi level the density of states, per eV and atom and averaged over about 0.1 eV, is highest (0.91) at −0.20 eV. It stays above half of that from −1.43 to +0.13 eV. Within 1.5 eV of the Fermi level it is lowest (0.18) at +1.35 eV."]}, "run_times": {"this_property": ["Our DFT code, r²SCAN single point with density of states (10 atoms, 396 k-points, 2,420-point k-mesh for the density of states): 8 s on 16 vCPUs (AMD EPYC)."]}}